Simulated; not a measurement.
{"formula": "Y2ZrO5", "space_group": "Pnma", "property": "orbital make-up of the electronic states", "method": {"name": "r²SCAN, with Löwdin's projections of the states", "program": "our DFT code", "known_error": "In our tests on 61 crystals, our DFT code and VASP agreed within 0.05 eV on a centre and 1 point on a share nine times in ten, but another choice of orbitals often changes a share by 10 to 60% of itself, and typically moves a centre by 0.1 eV, or by 0.3 for an early metal's d and 0.7 for a metal's p."}, "notes": ["Our DFT code projects the states on free atoms' orbitals, made orthogonal by Löwdin's method, and our own script averages over energy, so counts and shares are approximate.", "A shell's centre is the mean energy of the middle 80% of its filled states, over all its element's atoms, and its marks are the means around their 10% and 90% points. Its count includes its share of the bonds, so a formally empty shell has one too.", "What a shell has below the lowest energy that is counted, as in the 2s bands of N, O and F, is left out, so its count can be short.", "Energies are from the valence-band top, and states are counted down to −12 eV. A shell may have gaps between its marks, so its centre is a mean and needn't be a level. Weight in a distant band can pull a mark far out, and the centre too.", "The shares of the highest filled and the lowest empty state are means over any states that are degenerate with them. Those within 0.3 eV can differ, since a flatter band nearby can outweigh that state.", "The rest of the states lies in shells that aren't named, such as most elements' outer s, or in no orbital, as between the atoms. Most metals' empty p shells aren't projected on, so their neighbours' counts and shares take in part of that weight.", "The d shell of Y is wide enough to take in part of the neighbours' states, so its weight in the filled states can be too high.", "The remaining notes are on the crystal's structure and ground state.", "The gap in r²SCAN is typically 20 to 30% too narrow, by our tests."], "structure": {"cell": {"a": 9.63, "b": 6.559, "c": 5.972}, "sites": [["Y", "8d", 0.1747, 0.0015, 0.0176], ["Zr", "4c", 0.0055, 0.25, 0.5611], ["O", "4c", 0.004, 0.25, 0.9421], ["O", "4c", 0.1843, 0.25, 0.3331], ["O", "4c", 0.2926, 0.25, 0.8117], ["O", "8d", 0.0949, 0.5283, 0.6538]], "relaxed_in": "r²SCAN", "starting_structure": "a calculated one from the Alexandria database"}, "values": {"filled_shells": {"Y 4d": {"electrons_per_atom": 1.2, "centre_eV": -2.64, "lower_mark_eV": -4.1, "upper_mark_eV": -1.1}, "Zr 4d": {"electrons_per_atom": 1.7, "centre_eV": -3.08, "lower_mark_eV": -4.2, "upper_mark_eV": -1.3}, "O 2p": {"electrons_per_atom": 4.9, "centre_eV": -2.04, "lower_mark_eV": -3.9, "upper_mark_eV": -0.6}}, "shares_within_0.3_eV_of_the_valence_band_top_percent": {"O 2p": 95, "Zr 4d": 1, "Y 4d": 1, "the rest": 2}, "shares_within_0.3_eV_of_the_conduction_band_bottom_percent": {"Y 4d": 73, "Zr 4d": 11, "O 2p": 10, "the rest": 6}, "shares_of_the_highest_filled_state_percent": {"O 2p": 97, "Zr 4d": 1, "the rest": 2}, "shares_of_the_lowest_empty_state_percent": {"Y 4d": 76, "O 2p": 9, "Zr 4d": 9, "the rest": 7}}, "ground_state": {"method": "r²SCAN", "program": "our DFT code", "energy_above_hull_meV_per_atom": 30, "magnetic_order": "none"}, "run_times": {"this_property": ["Our DFT code, r²SCAN single point with density of states (32 atoms, 60 k-points, 540-point k-mesh for the density of states): 48 s on 16 vCPUs (AMD EPYC)."]}}